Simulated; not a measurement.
{"material": "amorphous SiO₂/largely crystalline HfO₂ with an oxide layer of 75% V and 25% Dy", "family": "dipole layers between amorphous silica and largely crystalline hafnia", "design": {"dopant": "V", "codopant": "Dy", "share": 25}, "added_cations_1e14_per_cm2": {"Dy": 1.81, "V": 5.44}, "method": "Learned potentials made this structure. NEP89 quenched the two films, and PET-MAD relaxed them, and then, with every mass set to 25 u, melted the middle of the stack at 5000 K, held it at 3200 K for 4.5 ps, cooled it to 1400 K in 9 ps and then to 100 K, and relaxed it. r²SCAN in our DFT code at 500 eV (PAW, Γ point, dipole correction) then relaxed it for up to 12 steps, towards 0.12 eV/Å. Atoms tagged 0 stayed where the potentials put them, and those tagged 2 moved as one body. The undoped stacks' and crystalline oxides' values were calculated beforehand in our DFT code, with the same PAW files. A threshold shift is the vacuum step of a blank, which is the same stack with a layer of HfO₂, less this stack's. The learned potential is poor for open 4f shells, so it melted Y in place of Dy, and only the DFT relaxation tells the two apart. There Dy is trivalent, with its 4f electrons held in the core, so their levels are left out of the gap.", "check_against_measurements": "This method missed its check: for six elements, differences between mean shifts were 0.32 V off, where 0.25 was allowed and predicting no change gives 0.44. That supports a large change's direction, and not its size. The other quantities are unchecked. Measured with Dy alone, in other stacks: about −0.25 V from a 1 nm cap, of which an unknown share reached the interface (Van Elshocht et al., Journal of Vacuum Science and Technology B 27, 209, 2009). No measured shift was compared for V.", "limits": "There is no silicon channel, gate metal or fixed charge, and the layer was put at the interface by hand. The potentials have no explicit long-range electrostatics. PET-MAD's energies favour large dipoles more than r²SCAN's do, so it probably exaggerates differences between layers. The slab's free faces can set its gap. The melt's height is fixed by an assumed volume for each oxide, which the added thickness mostly repeats.", "note": "This is one small glass. Its step scatters from glass to glass by 0.6 to 1.2 V, depending on the layer, so only the mean of many is a prediction. A state's shares are as our DFT code divides it among the atoms, and another division would give other shares.", "caution": "Some of these results are doubtful; see the notes after them.", "zero_of_the_shifts": "The blank only adds HfO₂ to HfO₂, which should shift nothing, yet its vacuum step lies 0.26 ± 0.05 V from that of the stack with no layer, for an unknown cause. So the zero of these shifts is unsure by about that much, and those from the blank were mostly more negative than the measured ones. This layer's mean shift is negative from the blank and positive from the stack with no layer, so the calculation doesn't show which way it moves a threshold.", "threshold_shift_of_all_cells_V": {"mean": -0.246, "standard_error": 0.07, "cells": 124, "mean_from_the_stack_with_no_layer": 0.017}, "r2SCAN": {"vacuum_step_hafnia_less_silica_eV": -2.769, "slab_gap_eV": 1.726, "highest_filled_state_shares": {"Si": 0.04, "O": 0.95, "Hf": 0.0, "V": 0.01, "Dy": 0.01}, "lowest_empty_state_shares": {"Si": 0.01, "O": 0.26, "Hf": 0.02, "V": 0.7, "Dy": 0.0}, "threshold_shift_V": 1.075, "largest_force_left_eV_per_angstrom": 0.079, "dopants": {"Dy": {"effective_coordination_number": 5.19, "oxygen_bond_angstrom": 2.261, "share_of_its_oxygens_on_Si": 0.36, "share_of_its_oxygens_on_Hf": 0.18}, "V": {"effective_coordination_number": 3.7, "oxygen_bond_angstrom": 1.711, "share_of_its_oxygens_on_Si": 0.27, "share_of_its_oxygens_on_Hf": 0.45}}, "Si_O_Si_bridges": 41, "oxygens_on_one_Si": 14, "O_O_bonds": 0}, "structure_from_the_learned_potentials": {"cell_angstrom": [10.5, 10.5, 30.0], "elements": "Si O O O O O Si O O O O O Si Si O Si O O O Si O O O Si O Si Si Si O O Si Si O Si Si Si O O O Si Si O Si O O Si O O O O O Si O Si O O O O Si O Si O Si O O O O O O O O O O O O O O O Hf Hf O O O O O Hf Hf Hf Hf O O O O O O O Hf O Hf Hf O Hf O Hf Hf O O O O O Hf O O O O O O Hf O O O Hf O O Hf Hf O Hf O O Hf O Hf Hf O Hf O O O O O O Hf Hf V O O O V O Dy O O V O O O O V O Dy O O V O O O O O V", "tags": "11011111001111111000010010000111011000100000100000101010101000101110011111122212122121211121221121222221222111211212211212111112221221221112221111111111111111111111111111", "positions_angstrom": [[10.118, 1.312, 11.834], [9.852, 4.384, 11.182], [5.498, 1.942, 7.888], [1.427, 6.846, 15.549], [7.455, 3.708, 10.815], [3.344, 6.847, 10.625], [2.258, 6.522, 9.495], [2.001, 3.419, 11.42], [8.62, 5.064, 6.789], [3.021, 6.167, 8.095], [3.309, 1.33, 12.465], [5.228, 7.763, 12.032], [6.038, 8.889, 11.126], [7.28, 2.634, 11.989], [2.487, 8.504, 12.393], [7.111, 2.956, 14.899], [7.378, 9.068, 11.958], [2.45, 4.68, 5.886], [6.457, 4.384, 8.117], [3.416, 8.642, 6.35], [3.221, 0.674, 7.528], [8.299, 5.738, 9.338], [1.993, 8.897, 7.145], [6.089, 3.212, 7.066], [4.017, 4.027, 18.749], [8.752, 9.887, 7.411], [2.376, 6.126, 6.58], [6.188, 8.374, 7.9], [5.011, 3.895, 6.063], [3.88, 1.645, 9.994], [3.673, 7.344, 12.13], [4.519, 1.108, 11.382], [9.232, 0.253, 6.111], [8.392, 5.062, 10.829], [2.202, 2.508, 12.742], [0.744, 7.982, 7.672], [3.233, 3.182, 7.881], [9.786, 8.64, 7.583], [1.171, 7.708, 9.212], [7.53, 5.58, 7.904], [8.826, 3.444, 6.69], [0.48, 1.343, 7.728], [0.002, 1.269, 6.169], [3.533, 9.895, 5.319], [1.342, 5.325, 9.989], [3.462, 3.5, 6.282], [7.404, 2.807, 6.218], [4.726, 8.61, 7.283], [8.807, 0.345, 8.73], [3.287, 2.171, 5.375], [6.491, 7.633, 15.294], [3.953, 1.818, 8.43], [3.848, 5.22, 16.21], [2.821, 0.724, 5.922], [3.605, 6.321, 13.361], [9.991, 2.781, 5.762], [5.876, 1.873, 11.784], [9.069, 2.975, 8.232], [5.996, 8.164, 16.714], [6.768, 6.92, 7.482], [9.789, 1.638, 8.789], [0.836, 6.633, 6.742], [0.926, 4.655, 11.387], [7.237, 9.408, 7.237], [4.917, 10.083, 11.165], [10.378, 1.735, 10.286], [8.565, 1.628, 12.148], [3.229, 7.18, 5.668], [1.272, 0.677, 5.408], [7.965, 6.093, 11.957], [7.149, 3.452, 13.389], [6.178, 8.518, 9.528], [3.756, 6.94, 19.074], [8.933, 5.431, 20.89], [8.647, 3.548, 19.118], [10.055, 5.353, 24.632], [1.998, 5.359, 24.671], [7.566, 3.611, 22.863], [4.724, 0.27, 20.472], [0.85, 0.104, 24.252], [3.221, 2.618, 16.806], [10.092, 3.603, 22.674], [1.999, 8.852, 24.671], [5.662, 3.287, 15.564], [4.799, 5.365, 24.613], [10.351, 0.149, 20.606], [3.43, 8.858, 23.136], [10.242, 3.534, 20.505], [2.399, 5.338, 19.36], [3.834, 8.871, 20.914], [4.801, 1.864, 24.614], [6.163, 2.186, 20.447], [10.092, 7.105, 22.675], [4.841, 7.11, 22.654], [8.874, 1.824, 21.075], [6.435, 10.478, 19.485], [8.683, 5.361, 23.159], [4.495, 8.728, 16.944], [8.682, 1.861, 23.158], [0.85, 7.106, 24.253], [7.568, 7.113, 22.863], [6.091, 0.113, 24.246], [4.8, 8.862, 24.61], [5.102, 6.997, 20.581], [0.851, 3.604, 24.253], [2.312, 0.105, 22.853], [4.84, 3.608, 22.658], [0.807, 1.86, 20.401], [9.032, 0.104, 19.039], [3.627, 5.311, 21.052], [6.092, 3.612, 24.246], [1.204, 3.826, 18.525], [6.553, 8.222, 20.637], [7.24, 5.363, 24.676], [3.695, 1.938, 21.021], [2.314, 3.608, 22.856], [10.055, 8.861, 24.631], [2.586, 8.602, 19.114], [6.6, 7.397, 18.094], [2.001, 1.854, 24.671], [1.424, 9.68, 14.69], [6.092, 7.112, 24.243], [6.227, 4.784, 17.6], [8.945, 7.216, 19.094], [7.81, 5.501, 18.931], [2.289, 5.31, 14.396], [1.074, 9.046, 20.387], [3.431, 1.857, 23.139], [7.242, 1.864, 24.681], [7.564, 0.114, 22.864], [4.864, 3.63, 20.555], [7.239, 8.864, 24.677], [3.43, 5.36, 23.139], [7.73, 8.881, 19.217], [2.311, 7.108, 22.852], [8.682, 8.863, 23.157], [9.056, 8.872, 21.018], [0.948, 1.49, 16.997], [10.364, 8.01, 13.315], [4.839, 0.111, 22.658], [10.059, 1.855, 24.627], [10.09, 0.101, 22.672], [10.31, 7.089, 20.536], [7.727, 1.684, 19.351], [9.526, 4.843, 15.83], [7.441, 1.323, 14.949], [1.124, 5.415, 12.809], [1.678, 9.108, 17.333], [0.846, 8.406, 15.919], [6.79, 1.806, 17.523], [3.157, 0.184, 16.709], [6.185, 5.278, 20.257], [0.09, 10.238, 11.995], [4.826, 4.114, 16.948], [5.065, 0.561, 15.774], [9.768, 8.438, 16.126], [0.781, 4.165, 15.813], [9.184, 5.895, 14.656], [0.978, 9.14, 13.028], [9.115, 5.51, 17.293], [7.819, 7.53, 13.462], [1.242, 6.949, 19.005], [0.957, 5.183, 20.766], [6.61, 0.63, 16.319], [0.654, 1.96, 12.926], [7.072, 9.563, 16.983], [2.67, 3.372, 14.013], [8.38, 3.538, 15.72], [3.468, 0.003, 18.889], [1.555, 2.991, 17.007]]}, "structure_after_r2SCAN": {"cell_angstrom": [10.5, 10.5, 30.0], "elements": "Si O O O O O Si O O O O O Si Si O Si O O O Si O O O Si O Si Si Si O O Si Si O Si Si Si O O O Si Si O Si O O Si O O O O O Si O Si O O O O Si O Si O Si O O O O O O O O O O O O O O O Hf Hf O O O O O Hf Hf Hf Hf O O O O O O O Hf O Hf Hf O Hf O Hf Hf O O O O O Hf O O O O O O Hf O O O Hf O O Hf Hf O Hf O O Hf O Hf Hf O Hf O O O O O O Hf Hf V O O O V O Dy O O V O O O O V O Dy O O V O O O O O V", "tags": "11011111001111111000010010000111011000100000100000101010101000101110011111122212122121211121221121222221222111211212211212111112221221221112221111111111111111111111111111", "positions_angstrom": [[9.977, 1.192, 11.753], [9.682, 4.282, 11.135], [5.498, 1.942, 7.888], [0.972, 6.662, 15.38], [7.297, 3.628, 10.727], [3.143, 6.535, 10.681], [2.142, 6.383, 9.446], [1.808, 3.299, 11.317], [8.62, 5.064, 6.789], [3.021, 6.167, 8.095], [3.143, 1.242, 12.407], [5.072, 7.642, 11.918], [5.926, 8.816, 11.125], [7.162, 2.55, 11.899], [2.412, 8.476, 12.208], [6.836, 2.791, 14.75], [7.21, 8.967, 12.05], [2.45, 4.68, 5.886], [6.457, 4.384, 8.117], [3.416, 8.642, 6.35], [3.221, 0.674, 7.528], [8.26, 5.733, 9.348], [1.993, 8.897, 7.145], [6.089, 3.212, 7.066], [3.517, 3.854, 18.431], [8.752, 9.887, 7.411], [2.376, 6.126, 6.58], [6.188, 8.374, 7.9], [5.011, 3.895, 6.063], [3.844, 1.618, 9.987], [3.531, 7.224, 12.076], [4.404, 1.037, 11.379], [9.232, 0.253, 6.111], [8.236, 4.987, 10.798], [2.013, 2.401, 12.64], [0.744, 7.982, 7.672], [3.233, 3.182, 7.881], [9.786, 8.64, 7.583], [1.144, 7.654, 9.217], [7.53, 5.58, 7.904], [8.826, 3.444, 6.69], [0.48, 1.343, 7.728], [0.002, 1.269, 6.169], [3.533, 9.895, 5.319], [1.154, 5.166, 9.763], [3.462, 3.5, 6.282], [7.404, 2.807, 6.218], [4.726, 8.61, 7.283], [8.807, 0.345, 8.73], [3.287, 2.171, 5.375], [6.074, 7.279, 15.14], [3.953, 1.818, 8.43], [3.417, 4.992, 16.001], [2.821, 0.724, 5.922], [3.402, 6.329, 13.397], [9.991, 2.781, 5.762], [5.733, 1.818, 11.834], [9.069, 2.975, 8.232], [5.441, 7.922, 16.446], [6.768, 6.92, 7.482], [9.789, 1.638, 8.789], [0.836, 6.633, 6.742], [0.762, 4.546, 11.194], [7.237, 9.408, 7.237], [4.815, 10.016, 11.182], [10.365, 1.716, 10.28], [8.417, 1.499, 12.006], [3.229, 7.18, 5.668], [1.272, 0.677, 5.408], [7.766, 5.987, 11.936], [7.135, 3.37, 13.303], [6.148, 8.509, 9.53], [3.143, 6.766, 18.706], [8.347, 5.198, 20.565], [8.097, 3.311, 18.792], [9.445, 5.137, 24.283], [1.388, 5.143, 24.322], [6.956, 3.395, 22.514], [4.111, 0.016, 20.128], [0.24, -0.113, 23.903], [2.963, 2.318, 16.508], [9.482, 3.386, 22.325], [1.389, 8.636, 24.322], [5.323, 3.171, 15.224], [4.19, 5.149, 24.264], [9.71, -0.055, 20.257], [2.82, 8.642, 22.787], [9.649, 3.287, 20.194], [1.838, 5.124, 18.987], [3.144, 8.656, 20.586], [4.191, 1.648, 24.265], [5.638, 2.045, 20.119], [9.482, 6.889, 22.326], [4.231, 6.894, 22.305], [8.272, 1.584, 20.727], [5.822, 10.327, 19.134], [8.073, 5.144, 22.81], [3.933, 8.496, 16.506], [8.072, 1.645, 22.81], [0.24, 6.889, 23.904], [6.958, 6.896, 22.514], [5.481, -0.103, 23.897], [4.19, 8.646, 24.261], [4.516, 6.809, 20.195], [0.242, 3.388, 23.904], [1.702, -0.111, 22.504], [4.23, 3.392, 22.309], [0.209, 1.628, 20.029], [8.405, -0.112, 18.691], [3.031, 5.121, 20.695], [5.482, 3.396, 23.897], [0.837, 3.522, 18.097], [5.826, 8.193, 20.426], [6.63, 5.146, 24.327], [3.133, 1.711, 20.664], [1.704, 3.392, 22.507], [9.445, 8.645, 24.282], [1.934, 8.401, 18.78], [5.892, 7.223, 17.926], [1.392, 1.638, 24.322], [1.231, 9.571, 14.474], [5.482, 6.896, 23.894], [5.783, 4.497, 17.368], [8.294, 7.032, 18.805], [7.276, 5.248, 18.645], [2.0, 5.245, 14.218], [0.41, 8.82, 20.05], [2.821, 1.641, 22.79], [6.632, 1.648, 24.332], [6.954, -0.102, 22.515], [4.306, 3.43, 20.224], [6.63, 8.648, 24.328], [2.82, 5.144, 22.79], [7.072, 8.697, 18.986], [1.702, 6.892, 22.502], [8.072, 8.647, 22.808], [8.415, 8.673, 20.692], [0.624, 1.285, 16.485], [10.361, 7.822, 13.169], [4.229, -0.105, 22.308], [9.45, 1.638, 24.278], [9.48, -0.115, 22.323], [9.716, 6.878, 20.181], [7.119, 1.488, 18.966], [9.199, 4.586, 15.714], [7.063, 1.142, 14.738], [1.004, 5.398, 12.556], [1.045, 8.908, 16.98], [0.343, 8.234, 15.487], [6.046, 1.551, 17.19], [2.696, -0.125, 16.284], [5.627, 5.112, 19.976], [-0.108, 10.096, 11.829], [4.396, 3.831, 16.641], [4.594, 0.292, 15.249], [9.228, 8.293, 15.501], [0.443, 3.996, 15.51], [8.814, 5.614, 14.535], [0.871, 9.032, 12.804], [8.843, 5.278, 17.184], [7.582, 7.372, 13.489], [0.636, 6.73, 18.678], [0.358, 4.926, 20.357], [6.066, 0.389, 15.948], [0.5, 1.786, 12.882], [6.483, 9.332, 16.683], [2.424, 3.305, 13.902], [8.036, 3.267, 15.734], [2.916, -0.272, 18.514], [1.279, 2.758, 16.589]]}, "notes_on_the_results": {"known_limit": "Where our DFT code holds a lanthanide's 4f shell in the core, it uses pslibrary's PAW files with an added f projector. That projector was set by agreement with VASP, so a repeat in VASP isn't wholly independent. "}, "run_times": ["melt and quench of 2 cells with the learned potential PET-MAD, 64 runs (170 atoms): 2,067 to 5,485 s each on 4 vCPUs (AMD EPYC, Intel Xeon).", "r²SCAN relaxation in our DFT code, 127 runs (170 atoms): 118 to 1,572 s each on 16 vCPUs (AMD EPYC, Intel Xeon).", "HSE06 single point in our DFT code, 4 runs (170 atoms): 917 to 1,765 s each on 16 vCPUs (AMD EPYC, Intel Xeon)."]}